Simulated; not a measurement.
{"formula": "Cs2TlAgBr6", "space_group": "Fm-3m", "property": "the band gap in LAK, TASK, mTASK or HLE17, semilocal stand-ins for a hybrid", "method": {"name": "a meta-GGA made for gaps, starting from the crystal as relaxed in r²SCAN+rVV10", "program": "VASP 6.6.1", "settings": {"functional": "TASK"}, "run_in": "TASK", "in_general": "Each meta-GGA is self-consistent on the ground state's structure and magnetic order, without spin–orbit coupling. Against measured gaps, our mean signed errors for s–p semiconductors and for insulators over 4.5 eV were: TASK +0.1 and −0.5 eV, mTASK +0.4 and +0.5, LAK −0.2 and −2.4, HLE17 −0.3 and −1.7, and r²SCAN −0.6 and −2.5. All were low for oxides with empty d shells, and TASK averaged −0.7 in oxides and fluorides. VASP gives the levels, and our own scripts find the band edges. Any check in GPAW calls Libxc through a wrapper of our own for LAK and HLE17, and makes some of its PAW files afresh."}, "structure": {"cell": {"a": 11.046}, "sites": [["Cs", "8c", 0.25, 0.25, 0.25], ["Tl", "4a", 0, 0, 0], ["Ag", "4b", 0.5, 0.5, 0.5], ["Br", "24e", 0.2521, 0, 0]], "relaxed_in": "r²SCAN+rVV10", "starting_structure": "a calculated one from the Materials Project"}, "values": {"band_gap_in_TASK_in_eV": 0, "excess_of_the_least_direct_gap_over_the_band_gap_in_TASK_in_eV": null}, "notes_on_the_results": {"notes": ["Band gap in TASK, by VASP, on the structure that r²SCAN+rVV10 gave: none, as the valence and conduction bands overlap, by at least 0.15 eV. The valence bands' top is at Γ, and the conduction bands' bottom at a point near k = (0.15, 0.15, 0.15). The bands cross or nearly do, for instance at Γ. It was run without spin, as the ground state has no moments, so a gap that needs moments, as a Mott insulator's does, would be missed. Here k is in the reciprocal axes of the conventional cell.", "Band gap in r²SCAN+rVV10 itself, by our DFT code in the ground state: none, as the valence and conduction bands overlap, by at least 0.19 eV. The valence bands' top is at Γ, and the conduction bands' bottom at a point near k = (0.17, 0.17, 0.17). The bands cross or nearly do, for instance at Γ."]}, "run_times": {"this_calculation": ["VASP, TASK ground state and band-edge search (10 atoms, 4×4×4 k-mesh): 7.7 min on 16 vCPUs (AMD EPYC)."]}}